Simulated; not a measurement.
{"formula": "Sc2Pd2Si", "space_group": "C2/c", "property": "orbital make-up of the electronic states", "method": {"name": "r²SCAN, with Löwdin's projections of the states", "program": "our DFT code", "known_error": "In our tests on 61 crystals, our DFT code and VASP agreed within 0.05 eV on a centre and 1 point on a share nine times in ten, but another choice of orbitals often changes a share by 10 to 60% of itself, and typically moves a centre by 0.1 eV, or by 0.3 for an early metal's d and 0.7 for a metal's p."}, "notes": ["Our DFT code projects the states on free atoms' orbitals, made orthogonal by Löwdin's method, and our own script averages over energy, so counts and shares are approximate.", "A shell's centre is the mean energy of the middle 80% of its filled states, over all its element's atoms, and its marks are the means around their 10% and 90% points. Its count includes its share of the bonds, so a formally empty shell has one too.", "Energies are from the Fermi level, and states are counted down to −12 eV, or −17 for Sc 3d and Si 3p. A shell may have gaps between its marks, so its centre is a mean and needn't be a level. Weight in a distant band can pull a mark far out, and the centre too.", "Densities of states are of both spins, and are converged to about 5%, except beside narrow peaks and in dips. Those at the Fermi level are averaged over about 0.1 eV, so beside a steep edge they take in its tail.", "The rest of the states lies in shells that aren't named, such as most elements' outer s, or in no orbital, as between the atoms. Most metals' empty p shells aren't projected on, so their neighbours' counts and shares take in part of that weight.", "The d shell of Sc is wide enough to take in part of the neighbours' states, so its weight in the filled states and at the Fermi level can be too high."], "structure": {"cell": {"a": 9.169, "b": 5.767, "c": 6.924, "beta": 109.16}, "sites": [["Sc", "8f", 0.1609, 0.1066, 0.1557], ["Pd", "8f", 0.1149, 0.3749, 0.4667], ["Si", "4e", 0, 0.7181, 0.25]], "relaxed_in": "r²SCAN", "starting_structure": "a calculated one from the Alexandria database"}, "values": {"filled_shells": {"Sc 3d": {"electrons_per_atom": 1.7, "centre_eV": -2.16, "lower_mark_eV": -5.1, "upper_mark_eV": -0.2}, "Pd 4d": {"electrons_per_atom": 9.3, "centre_eV": -3.75, "lower_mark_eV": -5.1, "upper_mark_eV": -2.2}, "Si 3p": {"electrons_per_atom": 3.3, "centre_eV": -3.09, "lower_mark_eV": -5.5, "upper_mark_eV": -0.6}}, "states_at_the_fermi_level_per_eV_per_atom": 0.46, "mean_states_per_eV_per_atom_in_ranges_from_the_fermi_level": {"−1.5 to 0 eV": 0.53, "−0.3 to 0 eV": 0.57, "0 to 0.3 eV": 0.47, "0 to 1.5 eV": 0.72}, "shares_at_the_fermi_level_percent": {"Sc 3d": 58, "Si 3p": 13, "Pd 4d": 11, "the rest": 18}, "states_at_the_fermi_level_per_eV_per_atom_of_its_element": {"Sc 3d": 0.66, "Pd 4d": 0.13, "Si 3p": 0.31}}, "ground_state": {"method": "r²SCAN", "program": "our DFT code", "energy_above_hull_meV_per_atom": 51, "magnetic_order": "none"}, "notes_on_the_results": {"notes": ["Within 1.5 eV of the Fermi level the density of states, per eV and atom and averaged over about 0.1 eV, is highest (0.97) at the upper end of that range. Within 1.5 eV of the Fermi level it is lowest (0.37) at −0.35 eV."]}, "run_times": {"this_property": ["Our DFT code, r²SCAN single point with density of states (10 atoms, 384 k-points, 1,960-point k-mesh for the density of states): 36 s on 16 vCPUs (AMD EPYC)."]}}